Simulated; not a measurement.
{"formula": "PdPt5Cu6", "space_group": "P2/m", "property": "orbital make-up of the electronic states", "method": {"name": "r²SCAN, with Löwdin's projections of the states", "program": "our DFT code", "known_error": "In our tests on 61 crystals, our DFT code and VASP agreed within 0.05 eV on a centre and 1 point on a share nine times in ten, but another choice of orbitals often changes a share by 10 to 60% of itself, and typically moves a centre by 0.1 eV, or by 0.3 for an early metal's d and 0.7 for a metal's p."}, "notes": ["Our DFT code projects the states on free atoms' orbitals, made orthogonal by Löwdin's method, and our own script averages over energy, so counts and shares are approximate.", "A shell's centre is the mean energy of the middle 80% of its filled states, over all its element's atoms, and its marks are the means around their 10% and 90% points. Its count includes its share of the bonds, so a formally empty shell has one too.", "Energies are from the Fermi level, and states are counted down to −12 eV. A shell may have gaps between its marks, so its centre is a mean and needn't be a level. Weight in a distant band can pull a mark far out, and the centre too.", "Densities of states are of both spins, and are converged to about 5%, except beside narrow peaks and in dips. Those at the Fermi level are averaged over about 0.1 eV, so beside a steep edge they take in its tail.", "The rest of the states lies in shells that aren't named, such as most elements' outer s, or in no orbital, as between the atoms. Most metals' empty p shells aren't projected on, so their neighbours' counts and shares take in part of that weight.", "These states are calculated without spin–orbit coupling, which would split Pt 5d."], "values": {"filled_shells": {"Pd 4d": {"electrons_per_atom": 9.4, "centre_eV": -2.62, "lower_mark_eV": -4.9, "upper_mark_eV": -0.6}, "Pt 5d": {"electrons_per_atom": 9.2, "centre_eV": -2.96, "lower_mark_eV": -5.3, "upper_mark_eV": -0.5}, "Cu 3d": {"electrons_per_atom": 9.7, "centre_eV": -2.3, "lower_mark_eV": -4.2, "upper_mark_eV": -0.8}}, "states_at_the_fermi_level_per_eV_per_atom": 0.71, "mean_states_per_eV_per_atom_in_ranges_from_the_fermi_level": {"−1.5 to 0 eV": 1.83, "−0.3 to 0 eV": 1.44, "0 to 0.3 eV": 0.46, "0 to 1.5 eV": 0.3}, "shares_at_the_fermi_level_percent": {"Pt 5d": 48, "Cu 3d": 28, "Pd 4d": 7, "the rest": 17}, "states_at_the_fermi_level_per_eV_per_atom_of_its_element": {"Pd 4d": 0.59, "Pt 5d": 0.82, "Cu 3d": 0.4}}, "structure": {"cell": {"a": 4.491, "b": 5.502, "c": 6.551, "beta": 94.93}, "sites": [["Pd", "1a", 0, 0, 0], ["Pt", "1b", 0, 0.5, 0], ["Pt", "2m", 0.3388, 0, 0.6686], ["Pt", "2n", 0.3368, 0.5, 0.669], ["Cu", "2j", 0.5, 0.2503, 0], ["Cu", "4o", 0.1626, 0.2504, 0.3349]], "relaxed_in": "r²SCAN", "starting_structure": "a calculated one from the Alexandria database"}, "ground_state": {"method": "r²SCAN", "program": "our DFT code", "energy_above_hull_meV_per_atom": 25, "magnetic_order": "none"}, "notes_on_the_results": {"notes": ["Within 1.5 eV of the Fermi level the density of states, per eV and atom and averaged over about 0.1 eV, is highest (2.77) at −1.35 eV. Within 1.5 eV of the Fermi level it is lowest (0.20) at +1.45 eV."]}, "run_times": {"this_property": ["Our DFT code, r²SCAN single point with density of states (12 atoms, 336 k-points, 1,800-point k-mesh for the density of states): 62 s on 16 vCPUs (AMD EPYC)."]}}